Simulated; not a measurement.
{"pair": "Co–W", "atomic_numbers": [27, 74], "series": ["Short-range repulsion between Co and another atom", "Short-range repulsion between W and another atom"], "about": "The energy of two neutral atoms as they're pushed together, over that of the separate atoms in the same method. It sets how an ion scatters and slows in plasma etching, sputtering and implantation. Each value is that of the lowest electronic state found with the nuclei at rest. A real collision can be too fast to stay in that state, and can eject electrons, and in a solid the neighbours change the last few eV.", "method": "All-electron calculations in PySCF, spin-unrestricted, with scalar relativity (spin-free X2C), Gaussian nuclei, density fitting and no spin–orbit coupling. The basis is Dyall's uncontracted all-electron triple-zeta one, to which we added even-tempered diffuse functions, and d and f functions in its gaps. It has no counterpoise correction. Of the functionals, r²SCAN is the main one, and only ωB97M-V has a term for dispersion.", "search": "At each distance r²SCAN searched the spins and the numbers of filled σ, π, δ and φ orbitals, in the like double-zeta basis, with real orbitals and the symmetry C2v. It moved one electron at a time, tried the neighbouring distances' configurations and orbitals, and tried opposite spins on the two atoms. The other methods ranked up to twelve of its configurations within 2 eV of its lowest, in that basis. Its own lowest few and each of theirs were then run in the triple-zeta basis, where each method gives its lowest. They all start from r²SCAN's orbitals, so they can miss a state that it puts higher or lacks, as where Hartree–Fock would part the two spins further, or slide into another of the same symmetry. No solution's stability was tested, so one may be a saddle point, and too high. For each free atom, up to eight within 2 eV were run in every method. A d-block atom was also run from every high-spin filling of its s and d orbitals, and of their hybrids. Under about 100 eV, Hartree–Fock then made a like search of its own for the pair, and gives the lower of its two results. MP2 and CCSD(T) weren't run on that search's states.", "correlated_methods": "CCSD(T) is unrestricted MP2 in the triple-zeta basis, plus the difference between CCSD(T) and MP2 in the double-zeta one, without its highest empty orbitals. For the pair it's the lowest over the configurations that are lowest in r²SCAN, ωB97M-V or MP2. A run with an amplitude over 0.6 has broken down, and isn't counted, for the pair or for an atom. CCSD(T) also needs the same Hartree–Fock determinant in both bases. So under 100 eV it isn't given where a jump in the difference between their MP2 correlation energies suggests otherwise, as at about 0.2% of points. MP2 and CCSD(T) correlate the outer 35 of the 101 electrons, and are given only at distances where a gap still lies between those and the rest. In MP2 tests of four heavy pairs that freeze shallow shells, that raised the repulsion by up to 4% at 20 to 110 eV, and by up to 16% at a few eV.", "formulas": "ZBL, Kr–C and Molière aren't calculations of this pair. They're the general screened Coulomb formulas that simulators of sputtering and implantation use, with the last two on Firsov's screening length, as in SDTrimSP's manual (Mutzke et al., report IPP 2019-02).", "numerical_checks": "A sample of 89 pairs was searched again, about twice as widely. Atoms with open d shells are the hardest to search, and there is one such atom in 39 of those pairs, and two in 14. Of the sample's 1845 distances, the second search was over 0.05 eV lower at 5 (at worst by 0.08 eV, for Mg–La at 2.2 Å, or 4% of its energy of 2.11 eV), and the first at 4 (at worst by 0.12 eV, for Br–Zr at 2 Å, or 7.1% of its energy of -1.67 eV). At 24 test geometries of 12 pairs, a much finer grid, exact integrals on the same density, and dropping fewer nearly dependent functions each moved r²SCAN's repulsion by at most 0.004 eV, and at most 0.7%.", "lab_check": "This sort of pair hasn't been checked against measurements, which we have only for pairs of noble gases. Pairs of noble gases missed our check against 26 curves of 14 pairs, which were fitted to the scattering of fast beams between 1954 and 1974, and mostly come from one review (Leonas, Sov. Phys. Usp. 15, 266 (1973)). At the middles of those curves, from 0.4 to 78 eV, r²SCAN's closest approach is off by a mean 5.4% (the mark was 5%, the signed mean is +3.7% and the worst 13%), CCSD(T)'s by 5.4% and the ZBL formula's by 9.7%. In its changes between pairs, of a mean 0.61 Å, r²SCAN is off by 21% (the mark was a third), with the right sign in 219 of the 222 over 0.1 Å.", "doubts": ["CCSD(T) puts the free Co atom's configuration that is lowest in r²SCAN 0.7 eV over another. So the two methods' curves end in unlike atoms, and r²SCAN's last few eV are less sure, as are the formulas' errors against them.", "All the methods lack spin–orbit coupling, which is strong in W. In rough tests of six pairs with W, Pt, Pb or Bi (smeared r²SCAN without spin, in the double-zeta basis), it raised the repulsion by 8 to 48% at 2 to 5 eV, and moved it by up to 5% near 35 eV, and by at most 0.6% over 200 eV. So the last few eV are probably too low, and the free atom's spin needn't be the real one's.", "Some of these results are doubtful; see the notes after them."], "free_atoms_in_r²SCAN": {"Co": {"spin": 3, "highest_filled_level_eV": -4.22}, "W": {"spin": 6, "highest_filled_level_eV": -4.3}}, "energies_eV": [{"distance_Å": 0.3, "r²SCAN": 10876.0, "LDA": 10854.8, "PBE0": 10870.7, "ωB97M-V": 10875.2, "Hartree–Fock": 10880.2, "MP2": 10879.4, "CCSD(T)": 10879.7, "ZBL": 11848.9, "Kr–C": 10955.5, "Molière": 11750.1}, {"distance_Å": 0.35, "r²SCAN": 7183.3, "LDA": 7165.9, "PBE0": 7179.1, "ωB97M-V": 7183.0, "Hartree–Fock": 7187.4, "MP2": 7187.5, "CCSD(T)": 7187.6, "ZBL": 7913.7, "Kr–C": 7282.6, "Molière": 8185.2}, {"distance_Å": 0.4, "r²SCAN": 4842.1, "LDA": 4828.2, "PBE0": 4839.0, "ωB97M-V": 4841.6, "Hartree–Fock": 4844.4, "MP2": 4844.5, "ZBL": 5471.9, "Kr–C": 5001.0, "Molière": 5876.8}, {"distance_Å": 0.45, "r²SCAN": 3367.7, "LDA": 3356.2, "PBE0": 3365.7, "ωB97M-V": 3367.9, "Hartree–Fock": 3370.9, "ZBL": 3889.8, "Kr–C": 3525.7, "Molière": 4310.9}, {"distance_Å": 0.5, "r²SCAN": 2408.6, "LDA": 2399.3, "PBE0": 2407.3, "ωB97M-V": 2409.4, "Hartree–Fock": 2412.3, "ZBL": 2828.0, "Kr–C": 2540.3, "Molière": 3212.4}, {"distance_Å": 0.6, "r²SCAN": 1290.3, "LDA": 1283.3, "PBE0": 1289.9, "ωB97M-V": 1291.8, "Hartree–Fock": 1296.0, "ZBL": 1575.3, "Kr–C": 1389.3, "Molière": 1844.4}, {"distance_Å": 0.7, "r²SCAN": 698.9, "LDA": 693.2, "PBE0": 698.9, "ωB97M-V": 700.1, "Hartree–Fock": 704.2, "ZBL": 924.9, "Kr–C": 801.2, "Molière": 1092.2}, {"distance_Å": 0.8, "r²SCAN": 386.5, "LDA": 382.2, "PBE0": 386.8, "ωB97M-V": 387.5, "Hartree–Fock": 391.8, "MP2": 384.7, "CCSD(T)": 386.3, "ZBL": 564.7, "Kr–C": 480.2, "Molière": 660.9}, {"distance_Å": 0.9, "r²SCAN": 220.6, "LDA": 216.9, "PBE0": 221.1, "ωB97M-V": 221.6, "Hartree–Fock": 226.7, "MP2": 218.2, "CCSD(T)": 220.2, "ZBL": 355.5, "Kr–C": 296.1, "Molière": 406.4}, {"distance_Å": 1.0, "r²SCAN": 128.5, "LDA": 124.8, "PBE0": 129.0, "ωB97M-V": 129.5, "Hartree–Fock": 135.6, "MP2": 125.5, "CCSD(T)": 128.2, "ZBL": 229.7, "Kr–C": 186.4, "Molière": 253.0}, {"distance_Å": 1.1, "r²SCAN": 74.87, "LDA": 71.12, "PBE0": 75.4, "ωB97M-V": 75.74, "Hartree–Fock": 82.88, "MP2": 71.35, "CCSD(T)": 74.66, "ZBL": 151.7, "Kr–C": 119.2, "Molière": 159.1}, {"distance_Å": 1.2, "r²SCAN": 42.79, "LDA": 39.1, "PBE0": 43.48, "ωB97M-V": 43.72, "Hartree–Fock": 51.82, "MP2": 38.91, "CCSD(T)": 42.75, "ZBL": 102.2, "Kr–C": 77.12, "Molière": 100.9}, {"distance_Å": 1.3, "r²SCAN": 23.63, "LDA": 20.02, "PBE0": 24.49, "ωB97M-V": 24.69, "Hartree–Fock": 33.63, "MP2": 19.36, "CCSD(T)": 23.75, "ZBL": 70.13, "Kr–C": 50.38, "Molière": 64.46}, {"distance_Å": 1.4, "r²SCAN": 12.35, "LDA": 8.823, "PBE0": 13.37, "ωB97M-V": 13.57, "Hartree–Fock": 22.97, "MP2": 8.141, "CCSD(T)": 12.62, "ZBL": 48.91, "Kr–C": 33.16, "Molière": 41.41}, {"distance_Å": 1.5, "r²SCAN": 5.826, "LDA": 2.366, "PBE0": 6.97, "ωB97M-V": 7.193, "Hartree–Fock": 16.64, "MP2": 2.045, "CCSD(T)": 6.319, "ZBL": 34.63, "Kr–C": 21.96, "Molière": 26.74}, {"distance_Å": 1.6, "r²SCAN": 2.121, "LDA": -1.277, "PBE0": 3.362, "ωB97M-V": 3.618, "Hartree–Fock": 12.55, "MP2": -1.679, "CCSD(T)": 2.486, "ZBL": 24.86, "Kr–C": 14.61, "Molière": 17.34}, {"distance_Å": 1.8, "r²SCAN": -0.93, "LDA": -4.209, "PBE0": 0.357, "ωB97M-V": 0.649, "Hartree–Fock": 6.54, "MP2": -3.732, "CCSD(T)": -0.537, "ZBL": 13.28, "Kr–C": 6.554, "Molière": 7.379}, {"distance_Å": 2.0, "r²SCAN": -1.595, "LDA": -4.526, "PBE0": -0.69, "ωB97M-V": -0.485, "Hartree–Fock": 3.198, "MP2": -0.468, "CCSD(T)": -0.918, "ZBL": 7.372, "Kr–C": 2.979, "Molière": 3.179}], "closest_approach": {"about": "The turning point of a head-on collision with that energy in the centre-of-mass frame, by interpolating each method's energies.", "values": [{"energy_eV": 1, "distance_Å": {"r²SCAN": 1.648, "LDA": 1.531, "PBE0": 1.735, "ωB97M-V": 1.764, "MP2": 1.522, "CCSD(T)": 1.661, "ZBL": 2.753, "Kr–C": 2.281, "Molière": 2.279}, "formulas'_errors_in_%_of_r²SCAN's_distance": {"ZBL": 67.1, "Kr–C": 38.4, "Molière": 38.3}, "of_the_methods_but_Hartree–Fock": {"spread_in_%_of_r²SCAN's_distance": 14.7, "against_ZBL": "all stop the atoms closer together"}}, {"energy_eV": 3, "distance_Å": {"r²SCAN": 1.57, "LDA": 1.487, "PBE0": 1.615, "ωB97M-V": 1.627, "MP2": 1.481, "CCSD(T)": 1.582, "ZBL": 2.327, "Kr–C": 1.998, "Molière": 2.014}, "formulas'_errors_in_%_of_r²SCAN's_distance": {"ZBL": 48.2, "Kr–C": 27.3, "Molière": 28.3}, "of_the_methods_but_Hartree–Fock": {"spread_in_%_of_r²SCAN's_distance": 9.3, "against_ZBL": "all stop the atoms closer together"}}, {"energy_eV": 10, "distance_Å": {"r²SCAN": 1.43, "LDA": 1.386, "PBE0": 1.446, "ωB97M-V": 1.449, "Hartree–Fock": 1.673, "MP2": 1.379, "CCSD(T)": 1.435, "ZBL": 1.895, "Kr–C": 1.694, "Molière": 1.728}, "formulas'_errors_in_%_of_r²SCAN's_distance": {"ZBL": 32.5, "Kr–C": 18.5, "Molière": 20.9}, "of_the_methods_but_Hartree–Fock": {"spread_in_%_of_r²SCAN's_distance": 4.9, "against_ZBL": "all stop the atoms closer together"}}, {"energy_eV": 30, "distance_Å": {"r²SCAN": 1.261, "LDA": 1.241, "PBE0": 1.265, "ωB97M-V": 1.266, "Hartree–Fock": 1.329, "MP2": 1.239, "CCSD(T)": 1.261, "ZBL": 1.543, "Kr–C": 1.424, "Molière": 1.474}, "formulas'_errors_in_%_of_r²SCAN's_distance": {"ZBL": 22.4, "Kr–C": 13.0, "Molière": 16.9}, "of_the_methods_but_Hartree–Fock": {"spread_in_%_of_r²SCAN's_distance": 2.2, "against_ZBL": "all stop the atoms closer together"}}, {"energy_eV": 100, "distance_Å": {"r²SCAN": 1.047, "LDA": 1.04, "PBE0": 1.048, "ωB97M-V": 1.048, "Hartree–Fock": 1.061, "MP2": 1.041, "CCSD(T)": 1.046, "ZBL": 1.206, "Kr–C": 1.14, "Molière": 1.202}, "formulas'_errors_in_%_of_r²SCAN's_distance": {"ZBL": 15.2, "Kr–C": 8.9, "Molière": 14.8}, "of_the_methods_but_Hartree–Fock": {"spread_in_%_of_r²SCAN's_distance": 0.8, "against_ZBL": "all stop the atoms closer together"}}, {"energy_eV": 300, "distance_Å": {"r²SCAN": 0.845, "LDA": 0.842, "PBE0": 0.845, "ωB97M-V": 0.845, "Hartree–Fock": 0.848, "MP2": 0.844, "CCSD(T)": 0.845, "ZBL": 0.938, "Kr–C": 0.897, "Molière": 0.964}, "formulas'_errors_in_%_of_r²SCAN's_distance": {"ZBL": 11.1, "Kr–C": 6.2, "Molière": 14.1}, "of_the_methods_but_Hartree–Fock": {"spread_in_%_of_r²SCAN's_distance": 0.4, "against_ZBL": "all stop the atoms closer together"}}, {"energy_eV": 1000, "distance_Å": {"r²SCAN": 0.641, "LDA": 0.64, "PBE0": 0.641, "ωB97M-V": 0.642, "Hartree–Fock": 0.642, "ZBL": 0.685, "Kr–C": 0.659, "Molière": 0.717}, "formulas'_errors_in_%_of_r²SCAN's_distance": {"ZBL": 6.8, "Kr–C": 2.7, "Molière": 11.9}, "of_the_methods_but_Hartree–Fock": {"spread_in_%_of_r²SCAN's_distance": 0.2, "against_ZBL": "all stop the atoms closer together"}}, {"energy_eV": 3000, "distance_Å": {"r²SCAN": 0.4669, "LDA": 0.4664, "PBE0": 0.4668, "ωB97M-V": 0.4669, "Hartree–Fock": 0.4671, "ZBL": 0.4905, "Kr–C": 0.4742, "Molière": 0.512}, "formulas'_errors_in_%_of_r²SCAN's_distance": {"ZBL": 5.1, "Kr–C": 1.6, "Molière": 9.6}, "of_the_methods_but_Hartree–Fock": {"spread_in_%_of_r²SCAN's_distance": 0.1, "against_ZBL": "all stop the atoms closer together"}}]}, "momentum_transfer_cross_section": {"about": "The classical scattering integral of 1 − cos θ over the impact area, at that energy in the centre-of-mass frame, by our own quadrature. A calculated curve counts only where it's positive, so the pair's attraction is left out. The nuclear stopping is the energy that the moving atom loses to one at rest, integrated over the impact area, and so is that area times half its loss in a head-on collision. It's for the elements' mean masses, and leaves out electronic stopping.", "values": [{"energy_eV": 100, "area_Å²": {"r²SCAN": 3.89, "LDA": 3.84, "PBE0": 3.89, "ωB97M-V": 3.89, "MP2": 3.84, "CCSD(T)": 3.89, "ZBL": 5.29, "Kr–C": 4.67, "Molière": 5.13}, "formulas'_errors_in_%_of_r²SCAN's_area": {"ZBL": 35.9, "Kr–C": 20.1, "Molière": 31.7}, "nuclear_stopping": {"Co on W": {"energy_in_the_laboratory_eV": 132, "eV_Å²": {"r²SCAN": 189.0, "ZBL": 257.0}}, "W on Co": {"energy_in_the_laboratory_eV": 412, "eV_Å²": {"r²SCAN": 590.0, "ZBL": 801.0}}}}, {"energy_eV": 300, "area_Å²": {"r²SCAN": 2.6, "LDA": 2.59, "PBE0": 2.6, "ωB97M-V": 2.6, "MP2": 2.6, "CCSD(T)": 2.6, "ZBL": 3.27, "Kr–C": 2.98, "Molière": 3.39}, "formulas'_errors_in_%_of_r²SCAN's_area": {"ZBL": 25.6, "Kr–C": 14.4, "Molière": 30.1}, "nuclear_stopping": {"Co on W": {"energy_in_the_laboratory_eV": 396, "eV_Å²": {"r²SCAN": 379.0, "ZBL": 476.0}}, "W on Co": {"energy_in_the_laboratory_eV": 1236, "eV_Å²": {"r²SCAN": 1180.0, "ZBL": 1490.0}}}}, {"energy_eV": 1000, "area_Å²": {"r²SCAN": 1.54, "LDA": 1.54, "PBE0": 1.54, "ωB97M-V": 1.54, "ZBL": 1.8, "Kr–C": 1.67, "Molière": 1.96}, "formulas'_errors_in_%_of_r²SCAN's_area": {"ZBL": 16.9, "Kr–C": 8.0, "Molière": 27.2}, "nuclear_stopping": {"Co on W": {"energy_in_the_laboratory_eV": 1321, "eV_Å²": {"r²SCAN": 749.0, "ZBL": 876.0}}, "W on Co": {"energy_in_the_laboratory_eV": 4119, "eV_Å²": {"r²SCAN": 2340.0, "ZBL": 2730.0}}}}, {"energy_eV": 3000, "area_Å²": {"r²SCAN": 0.867, "LDA": 0.865, "PBE0": 0.867, "ωB97M-V": 0.867, "ZBL": 0.964, "Kr–C": 0.898, "Molière": 1.06}, "formulas'_errors_in_%_of_r²SCAN's_area": {"ZBL": 11.1, "Kr–C": 3.5, "Molière": 22.5}, "nuclear_stopping": {"Co on W": {"energy_in_the_laboratory_eV": 3962, "eV_Å²": {"r²SCAN": 1260.0, "ZBL": 1400.0}}, "W on Co": {"energy_in_the_laboratory_eV": 12358, "eV_Å²": {"r²SCAN": 3940.0, "ZBL": 4380.0}}}}]}, "electronic_states": {"about": "In r²SCAN. The screening is the energy as a share of the bare nuclei's repulsion. The spin is the excess of electrons with one spin over those with the other, or 2S. Where S² is well over S(S + 1), the determinant mixes several spin states, and its spin needn't be the true ground state's. Other methods' spins are given where their lowest configuration's differs. A dipole is positive if the second atom's end is. The next configuration's energy is over the lowest's, and is given only where one that was run lies within 1 eV. It has to differ in its numbers of σ, π, δ or φ electrons, or of doubly filled orbitals.", "values": [{"distance_Å": 0.3, "screening": 0.113, "electrons": "35 σ, 42 π, 20 δ, 4 φ", "spin": 3, "S²": 3.76, "highest_filled_level_eV": -5.62, "dipole_D": -0.34, "starts_tried": 15}, {"distance_Å": 0.35, "screening": 0.0874, "electrons": "35 σ, 42 π, 20 δ, 4 φ", "spin": 3, "S²": 3.76, "highest_filled_level_eV": -7.18, "dipole_D": 0.54, "starts_tried": 17}, {"distance_Å": 0.4, "screening": 0.0673, "electrons": "36 σ, 41 π, 20 δ, 4 φ", "spin": 1, "S²": 0.76, "highest_filled_level_eV": -5.64, "dipole_D": -0.81, "spin_in_other_methods": {"Hartree–Fock": 3}, "next_configuration_eV": 0.01, "starts_tried": 19}, {"distance_Å": 0.45, "screening": 0.0527, "electrons": "36 σ, 42 π, 19 δ, 4 φ", "spin": 3, "S²": 3.76, "highest_filled_level_eV": -4.99, "dipole_D": -0.29, "spin_in_other_methods": {"LDA": 1, "PBE0": 1, "ωB97M-V": 1}, "next_configuration_eV": 0.08, "starts_tried": 21}, {"distance_Å": 0.5, "screening": 0.0419, "electrons": "36 σ, 42 π, 19 δ, 4 φ", "spin": 3, "S²": 3.76, "highest_filled_level_eV": -4.47, "dipole_D": -0.18, "spin_in_other_methods": {"Hartree–Fock": 5}, "next_configuration_eV": 0.55, "starts_tried": 18}, {"distance_Å": 0.6, "screening": 0.0269, "electrons": "37 σ, 42 π, 18 δ, 4 φ", "spin": 5, "S²": 8.75, "highest_filled_level_eV": -4.01, "dipole_D": 4.9, "next_configuration_eV": 0.86, "starts_tried": 21}, {"distance_Å": 0.7, "screening": 0.017, "electrons": "37 σ, 42 π, 18 δ, 4 φ", "spin": 5, "S²": 8.75, "highest_filled_level_eV": -3.84, "dipole_D": 2.19, "spin_in_other_methods": {"LDA": 3, "PBE0": 3, "ωB97M-V": 3, "Hartree–Fock": 3}, "next_configuration_eV": 0.01, "starts_tried": 25}, {"distance_Å": 0.8, "screening": 0.0107, "electrons": "38 σ, 42 π, 17 δ, 4 φ", "spin": 3, "S²": 3.81, "highest_filled_level_eV": -4.64, "dipole_D": 1.3, "next_configuration_eV": 0.35, "starts_tried": 27}, {"distance_Å": 0.9, "screening": 0.0069, "electrons": "38 σ, 42 π, 17 δ, 4 φ", "spin": 3, "S²": 3.83, "highest_filled_level_eV": -4.51, "dipole_D": 1.33, "next_configuration_eV": 0.31, "starts_tried": 27}, {"distance_Å": 1.0, "screening": 0.00447, "electrons": "38 σ, 42 π, 17 δ, 4 φ", "spin": 3, "S²": 3.87, "highest_filled_level_eV": -4.42, "dipole_D": 1.32, "next_configuration_eV": 0.11, "starts_tried": 31}, {"distance_Å": 1.1, "screening": 0.00286, "electrons": "38 σ, 41 π, 18 δ, 4 φ", "spin": 3, "S²": 3.78, "highest_filled_level_eV": -3.66, "dipole_D": 1.05, "spin_in_other_methods": {"Hartree–Fock": 1}, "next_configuration_eV": 0.11, "starts_tried": 28}, {"distance_Å": 1.2, "screening": 0.00178, "electrons": "39 σ, 40 π, 18 δ, 4 φ", "spin": 3, "S²": 3.76, "highest_filled_level_eV": -3.81, "dipole_D": 0.62, "spin_in_other_methods": {"Hartree–Fock": 1}, "next_configuration_eV": 0.15, "starts_tried": 35}, {"distance_Å": 1.3, "screening": 0.00107, "electrons": "39 σ, 40 π, 18 δ, 4 φ", "spin": 3, "S²": 3.77, "highest_filled_level_eV": -3.85, "dipole_D": 0.68, "next_configuration_eV": 0.36, "starts_tried": 46}, {"distance_Å": 1.4, "screening": 0.000601, "electrons": "39 σ, 40 π, 18 δ, 4 φ", "spin": 3, "S²": 3.78, "highest_filled_level_eV": -3.89, "dipole_D": 0.83, "next_configuration_eV": 0.55, "starts_tried": 45}, {"distance_Å": 1.5, "screening": 0.000304, "electrons": "39 σ, 40 π, 18 δ, 4 φ", "spin": 3, "S²": 3.79, "highest_filled_level_eV": -3.93, "dipole_D": 0.99, "spin_in_other_methods": {"Hartree–Fock": 1, "MP2": 1}, "next_configuration_eV": 0.66, "starts_tried": 44}, {"distance_Å": 1.6, "screening": 0.000118, "electrons": "39 σ, 40 π, 18 δ, 4 φ", "spin": 3, "S²": 3.79, "highest_filled_level_eV": -3.97, "dipole_D": 1.11, "spin_in_other_methods": {"Hartree–Fock": 1}, "next_configuration_eV": 0.67, "starts_tried": 42}, {"distance_Å": 1.8, "screening": -5.82e-05, "electrons": "39 σ, 40 π, 18 δ, 4 φ", "spin": 3, "S²": 3.8, "highest_filled_level_eV": -4.02, "dipole_D": 1.07, "next_configuration_eV": 0.51, "starts_tried": 47}, {"distance_Å": 2.0, "screening": -0.000111, "electrons": "39 σ, 41 π, 17 δ, 4 φ", "spin": 3, "S²": 4.95, "highest_filled_level_eV": -3.77, "dipole_D": 0.77, "next_configuration_eV": 0.12, "starts_tried": 42}]}, "convergence_with_the_basis": [{"distance_Å": 0.45, "r²SCAN_eV": {"double_zeta": 3410.3, "triple_zeta": 3367.7, "quadruple_zeta": 3363.7}, "triple_over_quadruple_in_%": 0.1}, {"distance_Å": 0.8, "r²SCAN_eV": {"double_zeta": 393.7, "triple_zeta": 386.5, "quadruple_zeta": 385.4}, "triple_over_quadruple_in_%": 0.3}, {"distance_Å": 1.3, "r²SCAN_eV": {"double_zeta": 24.21, "triple_zeta": 23.63, "quadruple_zeta": 23.38}, "triple_over_quadruple_in_%": 1.0}, {"distance_Å": 1.6, "r²SCAN_eV": {"double_zeta": 2.329, "triple_zeta": 2.121, "quadruple_zeta": 2.074}, "triple_over_quadruple_in_%": 2.3}], "against_VASP": {"about": "How close VASP's PAW files can come. These are other runs than those above: r²SCAN without spin and with Fermi smearing of 0.3 eV, for the pair and its atoms, so that both codes treat spin and occupations alike. The values are free energies. VASP had its PBE-made files, a cubic box of 11 Å and the stated cutoff. Its error is against PySCF with all electrons, and includes those of its frozen cores, its overlapping spheres, its cutoff and its box, and that of PySCF's basis. The box's reached 3.5% in tests with Cs, at 3 eV. VASP's error is given as a percentage only where the all-electron repulsion is over 3 eV. A null is a run that didn't converge or finish, as VASP's may not where its spheres overlap far.", "values": [{"distance_Å": 1.0, "all_electrons_eV": 124.2, "VASP_eV": {"Co and W at 400 eV": 43.19, "Co_pv and W_sv at 400 eV": 161.6, "Co_sv_GW and W_sv_GW at 900 eV": 148.5}, "error_in_%": {"Co and W at 400 eV": -65.2, "Co_pv and W_sv at 400 eV": 30.1, "Co_sv_GW and W_sv_GW at 900 eV": 19.6}}, {"distance_Å": 1.1, "all_electrons_eV": 70.51, "VASP_eV": {"Co and W at 400 eV": 23.75, "Co_pv and W_sv at 400 eV": 91.28, "Co_sv_GW and W_sv_GW at 900 eV": 82.16}, "error_in_%": {"Co and W at 400 eV": -66.3, "Co_pv and W_sv at 400 eV": 29.5, "Co_sv_GW and W_sv_GW at 900 eV": 16.5}}, {"distance_Å": 1.2, "all_electrons_eV": 38.52, "VASP_eV": {"Co and W at 400 eV": 12.62, "Co_pv and W_sv at 400 eV": 50.61, "Co_sv_GW and W_sv_GW at 900 eV": 43.39}, "error_in_%": {"Co and W at 400 eV": -67.2, "Co_pv and W_sv at 400 eV": 31.4, "Co_sv_GW and W_sv_GW at 900 eV": 12.6}}, {"distance_Å": 1.3, "all_electrons_eV": 19.5, "VASP_eV": {"Co and W at 400 eV": 6.101, "Co_pv and W_sv at 400 eV": 27.22, "Co_sv_GW and W_sv_GW at 900 eV": 21.36}, "error_in_%": {"Co and W at 400 eV": -68.7, "Co_pv and W_sv at 400 eV": 39.6, "Co_sv_GW and W_sv_GW at 900 eV": 9.6}}, {"distance_Å": 1.4, "all_electrons_eV": 8.319, "VASP_eV": {"Co and W at 400 eV": 1.611, "Co_pv and W_sv at 400 eV": 13.6, "Co_sv_GW and W_sv_GW at 900 eV": 9.058}, "error_in_%": {"Co and W at 400 eV": -80.6, "Co_pv and W_sv at 400 eV": 63.5, "Co_sv_GW and W_sv_GW at 900 eV": 8.9}}, {"distance_Å": 1.5, "all_electrons_eV": 1.864, "VASP_eV": {"Co and W at 400 eV": -1.533, "Co_pv and W_sv at 400 eV": 5.515, "Co_sv_GW and W_sv_GW at 900 eV": 2.211}}, {"distance_Å": 1.6, "all_electrons_eV": -1.788, "VASP_eV": {"Co and W at 400 eV": -3.503, "Co_pv and W_sv at 400 eV": 0.628, "Co_sv_GW and W_sv_GW at 900 eV": -1.6}}, {"distance_Å": 1.8, "all_electrons_eV": -4.784, "VASP_eV": {"Co and W at 400 eV": -5.213, "Co_pv and W_sv at 400 eV": -3.958, "Co_sv_GW and W_sv_GW at 900 eV": -4.716}}, {"distance_Å": 2.0, "all_electrons_eV": null, "VASP_eV": {"Co and W at 400 eV": -5.285, "Co_pv and W_sv at 400 eV": -4.991, "Co_sv_GW and W_sv_GW at 900 eV": -5.175}}, {"distance_Å": 2.2, "all_electrons_eV": null, "VASP_eV": {"Co and W at 400 eV": -4.674, "Co_pv and W_sv at 400 eV": -4.61, "Co_sv_GW and W_sv_GW at 900 eV": -4.665}}]}, "notes_on_the_results": {"doubts": ["CCSD(T) gave no result at 0.4 Å, as it or its Hartree–Fock run didn't converge, or its frozen orbitals had no gap above them in the smaller basis.", "At 2 Å a coupled-cluster amplitude is over 0.25, so one determinant describes the pair poorly, and MP2 and CCSD(T) are less sure there.", "At 1.3, 1.4, 1.5, 1.6, 1.8 Å MP2 is over 1.5 eV and over 10% from CCSD(T), so its second order isn't enough there."]}, "run_times": ["a free atom's levels in PySCF, in r²SCAN and then Hartree–Fock, to choose its frozen core, 2 runs (1 atoms): 7 to 18 s each on 16 vCPUs (AMD EPYC).", "all-electron runs of a free atom in PySCF: a search of its configurations in r²SCAN, and then LDA, PBE0, ωB97M-V, Hartree–Fock, MP2 and CCSD(T), 2 runs (1 atoms): 96 to 366 s each on 16 vCPUs (Intel Xeon).", "all-electron runs of the pair at each distance in PySCF: a search of its configurations in r²SCAN, and then LDA, PBE0, ωB97M-V, Hartree–Fock, MP2 and CCSD(T) (2 atoms): 17,333 s on 32 vCPUs (AMD EPYC).", "a search of the pair's configurations, in all-electron Hartree–Fock in PySCF (2 atoms): 4,659 s on 32 vCPUs (AMD EPYC).", "all-electron runs of a free atom in PySCF, from each high-spin filling of its s and d orbitals: r²SCAN, LDA, PBE0, ωB97M-V, Hartree–Fock, MP2 and CCSD(T), 2 runs (1 atoms): 125 to 236 s each on 16 vCPUs (AMD EPYC, Intel Xeon).", "all-electron r²SCAN single points without spin in PySCF, of the pair and its atoms (2 atoms): 421 s on 16 vCPUs (AMD EPYC)."]}